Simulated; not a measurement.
{"formula": "Cu3Zn5", "space_group": "Cmmm", "property": "plasma frequency and Fermi velocity", "method": {"name": "r²SCAN", "program": "The DFT code and BoltzTraP2 26.3.1", "known_error": "In our tests on 28 metals, its plasma frequencies missed the measured ones by 13% in the median and were mostly too high, most of all in the magnets Fe and FeSn, at 1.7 and 2.6 times the measured."}, "notes": ["BoltzTraP2 interpolated the bands from 2253 irreducible k-points. The sums over the Fermi surface are at 300 K, without spin–orbit coupling. The plasma frequency is Drude's, unscreened. All electrons are taken to have one mean free path λ, which isn't calculated. Correlations that make electrons heavier are left out."], "structure": {"cell": {"a": 5.89, "b": 8.331, "c": 4.164}, "sites": [["Cu", "2a", 0, 0, 0], ["Cu", "4j", 0, 0.2534, 0.5], ["Zn", "2b", 0.5, 0, 0], ["Zn", "4e", 0.25, 0.25, 0], ["Zn", "4h", 0.2393, 0, 0.5]], "relaxed_in": "r²SCAN", "starting_structure": "a calculated one from the Alexandria database"}, "values": {"plasma_frequency_eV": 9.0, "rms_fermi_velocity_1e5_m_per_s": 13.9, "resistivity_times_mean_free_path_1e-16_ohm_m2": 8.64, "lowest_plasma_frequency_eV": 8.88, "highest_plasma_frequency_eV": 9.14, "resistivity_times_mean_free_path_along_best_axis_1e-16_ohm_m2": 8.25, "resistivity_times_mean_free_path_along_worst_axis_1e-16_ohm_m2": 8.95}, "ground_state": {"method": "r²SCAN", "program": "dft", "energy_above_hull_meV_per_atom": 43, "magnetic_order": "none"}, "notes_on_the_results": {"notes": ["The plasma frequency is 9.14 eV along c, 8.97 along b and 8.88 along a, with a root mean square of 9.00. On their own k-mesh, these sums have 0.21 states per eV and atom at the Fermi level.", "The resistivity times λ is 8.25 × 10⁻¹⁶ Ω m² along c, 8.75 along b and 8.95 along a, with a harmonic mean of 8.64."]}, "run_times": {"this_property": ["r²SCAN single point with band energies (8 atoms, 420 k-points, bands at 128 k-points): 29 s on 4 vCPUs (Intel Xeon).", "r²SCAN single point with band energies, 7 runs (8 atoms, 420 k-points): from 8 s (bands at 869 k-points) to 29 s (bands at 320 k-points) on 16 vCPUs, summing to 2.1 min.", "BoltzTraP2, band interpolation and Boltzmann transport, 4 runs (8 atoms, 5 bands): from 9 s (128 irreducible k-points) to 30 s (2,253 irreducible k-points) on 4 vCPUs (Intel Xeon), summing to 64 s.", "Together these used 40 vCPU-minutes."]}}